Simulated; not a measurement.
{"material": "amorphous Al₇₇Ti₁₄Hf₉ oxide", "family": "optical oxide films and glasses", "design": {"base": "Al", "second": "Hf", "second_percent": 9, "third": "Ti", "third_percent": 14, "fourth": null, "fourth_percent": 0}, "nominal_atomic_percent": {"Al": 29.45, "Hf": 3.44, "O": 61.76, "Ti": 5.35}, "method": "One cell of this glass, which learned potentials quenched from the melt and DFT then relaxed. One cell's values scatter about the glass's. Springs kept the hot anions from pairing. So fast a quench leaves more disorder than a real glass has, and the composition may really crystallise or unmix. VASP then calculated the cells in r²SCAN+rVV10 at one k-point, without spin. A learned potential proposes how the ions follow a strain or a field, and directions in which it slides are pinned. That can leave one cell's modulus a fifth too high. The moduli are Voigt's averages, an upper bound. Neighbours are counted within 1.32 times the cation's usual distance to its three nearest anions, and their means are over the cations. The mean bond length averages each kind of bond's median. The formation energy is from the elements' crystals and molecules, with no correction. The electrons' responses are plain r²SCAN's. The spectrum is of independent electrons on a finer mesh, with the empty bands raised by HSE06's shift. Tauc's line is fitted where α is 30,000 to 200,000 per cm, and no gap is given where it ends well below the cells' lowest transitions. The index is at 633 nm, from ε∞ in a finite field, with that spectrum's dispersion.", "check_against_measurements": {"summary": "Against measurements on dense films and bulk glasses of oxides and oxynitrides, this method's mean error, and its root-mean-square error in a change, were: density 1% low and 5% (45 cases); Young's modulus 18% low and 21% (29 cases); index 1% high and 3% (34 cases); dielectric constant κ 3% low and 37% (76 cases); Tauc gap 13% low and 23% (31 cases, and 1 with no value). Over amorphous materials of all sorts, they were 1% high and 2% for 50 bond lengths, and 1% high and 13% for 53 coordination numbers. No formation energy or thermal conductivity was compared.", "properties": {"density": {"bar": "met", "least_change_taken_as_resolved": "12%"}, "Young's modulus": {"bar": "missed, with an error in a change of 21% (23% among films), against a bar of 11% and 64% for predicting no change", "least_change_taken_as_resolved": "26%"}, "refractive index": {"bar": "missed, with an error in a change of 4.1% among films, against a bar of 3.5% and 19% for predicting no change", "least_change_taken_as_resolved": "7%"}, "dielectric constant κ": {"bar": "missed, with an error in a change of 37% (45% among films), against a bar of 15% and 90% for predicting no change", "least_change_taken_as_resolved": "57%"}, "Tauc gap": {"bar": "missed, with an error in a change of 23%, against a bar of 9% and 39% for predicting no change", "least_change_taken_as_resolved": "26%"}, "mean bond length": {"bar": "missed, with an error in a change of 2.7% among films, against a bar of 2% and 22% for predicting no change", "least_change_taken_as_resolved": "4%"}, "mean coordination number": {"bar": "missed, with an error in a change of 13% (15% among films), against a bar of 10% and 69% for predicting no change", "least_change_taken_as_resolved": "17%"}}}, "atoms_in_the_cell": {"Al": 30, "Hf": 4, "O": 63, "Ti": 5}, "density_g_per_cm3": 4.257, "youngs_modulus_gpa": 177.551, "mean_coordination": 5.026, "mean_bond_length_angstrom": 1.872, "formation_energy_ev_per_atom": -3.296, "bulk_modulus_gpa": 135.841, "shear_modulus_gpa": 69.239, "failures": [], "structure_from_the_learned_potential": {"cubic_cell_side_angstrom": 10.276, "positions_angstrom": {"Al": [[9.146, 3.581, 3.266], [0.69, 0.19, 1.082], [8.369, 9.28, 5.552], [5.632, 7.78, 5.105], [0.949, 7.746, 0.627], [1.47, 5.683, 2.657], [4.275, 2.128, 7.932], [3.966, 0.683, 1.912], [7.295, 6.484, 9.292], [6.662, 3.808, 4.568], [6.32, 3.904, 9.572], [8.032, 4.408, 6.923], [9.777, 2.61, 5.81], [4.402, 6.918, 9.629], [4.44, 3.879, 1.938], [3.162, 9.741, 9.444], [5.898, 0.749, 6.207], [3.657, 7.776, 2.508], [9.941, 6.592, 7.982], [6.235, 9.49, 0.442], [9.648, 5.057, 0.335], [8.314, 6.85, 3.983], [8.268, 2.297, 1.166], [6.698, 1.138, 3.484], [0.583, 10.125, 7.204], [3.918, 0.019, 4.491], [5.052, 5.241, 7.205], [1.298, 1.38, 3.568], [9.138, 8.84, 9.396], [2.364, 1.802, 6.035]], "Hf": [[2.919, 7.674, 7.132], [1.869, 4.561, 8.041], [7.867, 1.131, 8.354], [6.406, 6.397, 1.849]], "O": [[9.27, 0.902, 1.435], [2.132, 9.508, 7.742], [5.295, 9.512, 5.308], [8.524, 3.785, 5.019], [3.163, 6.076, 8.537], [4.18, 6.855, 1.095], [10.133, 9.18, 5.857], [5.069, 4.044, 3.649], [7.583, 9.85, 9.677], [8.105, 10.227, 4.056], [5.667, 6.132, 8.707], [1.877, 7.487, 2.573], [7.411, 5.417, 3.446], [2.556, 8.244, 5.207], [5.89, 1.301, 7.912], [9.599, 10.213, 8.381], [6.42, 4.665, 6.161], [7.525, 2.619, 2.78], [0.653, 1.417, 6.465], [2.919, 4.641, 2.437], [7.311, 2.434, 9.986], [4.894, 1.111, 3.378], [10.009, 7.272, 4.288], [2.398, 2.754, 4.482], [8.636, 2.692, 7.24], [7.512, 10.27, 6.667], [1.969, 9.24, 0.426], [2.165, 0.368, 4.754], [9.095, 5.833, 6.523], [10.275, 5.06, 8.908], [0.886, 1.378, 10.022], [4.121, 2.357, 1.173], [8.398, 7.51, 8.436], [7.613, 4.754, 8.638], [9.774, 8.862, 0.863], [6.887, 0.033, 1.918], [2.616, 2.776, 7.506], [4.568, 9.953, 0.541], [3.427, 1.198, 9.203], [0.634, 6.041, 1.085], [10.103, 2.218, 4.013], [0.024, 4.915, 3.485], [5.003, 3.701, 8.404], [4.087, 1.248, 6.2], [6.531, 1.996, 5.074], [1.208, 6.455, 6.926], [7.888, 7.829, 2.552], [0.664, 3.972, 6.255], [5.737, 4.604, 0.91], [6.362, 7.716, 0.237], [2.185, 3.938, 9.921], [2.056, 1.254, 1.951], [3.574, 9.452, 2.927], [4.734, 6.97, 6.377], [0.417, 7.737, 9.162], [5.149, 7.237, 3.444], [7.43, 7.776, 5.227], [2.05, 5.718, 4.49], [9.388, 3.644, 1.388], [8.08, 5.917, 0.548], [0.401, 9.894, 3.017], [4.068, 8.405, 8.766], [3.67, 4.621, 6.215]], "Ti": [[8.604, 9.604, 2.361], [0.336, 5.486, 5.321], [2.377, 2.259, 0.111], [3.312, 4.334, 4.479], [1.062, 8.632, 4.287]]}}, "structure_relaxed_by_dft": {"cubic_cell_side_angstrom": 10.262, "positions_angstrom": {"Al": [[9.124, 3.593, 3.262], [0.687, 0.196, 1.067], [8.373, 9.266, 5.543], [5.643, 7.762, 5.111], [0.948, 7.735, 0.612], [1.464, 5.681, 2.654], [4.268, 2.111, 7.915], [3.947, 0.674, 1.92], [7.274, 6.473, 9.273], [6.654, 3.793, 4.554], [6.3, 3.896, 9.555], [8.021, 4.397, 6.907], [9.761, 2.604, 5.799], [4.399, 6.916, 9.631], [4.425, 3.874, 1.94], [3.166, 9.727, 9.433], [5.9, 0.74, 6.201], [3.657, 7.751, 2.525], [9.928, 6.582, 7.966], [6.215, 9.475, 0.437], [9.633, 5.048, 0.323], [8.321, 6.842, 3.962], [8.241, 2.296, 1.169], [6.674, 1.128, 3.481], [0.587, 10.11, 7.195], [3.9, 10.249, 4.503], [5.051, 5.231, 7.195], [1.283, 1.379, 3.554], [9.121, 8.825, 9.377], [2.359, 1.795, 6.022]], "Hf": [[2.931, 7.671, 7.132], [1.886, 4.557, 8.009], [7.86, 1.129, 8.349], [6.398, 6.379, 1.845]], "O": [[9.249, 0.901, 1.421], [2.138, 9.504, 7.736], [5.302, 9.491, 5.307], [8.504, 3.773, 5.02], [3.134, 6.099, 8.552], [4.184, 6.84, 1.114], [10.134, 9.161, 5.851], [5.056, 4.049, 3.649], [7.573, 9.827, 9.669], [8.089, 10.21, 4.046], [5.644, 6.105, 8.708], [1.873, 7.48, 2.579], [7.421, 5.396, 3.431], [2.606, 8.267, 5.205], [5.88, 1.288, 7.903], [9.592, 10.204, 8.374], [6.405, 4.653, 6.145], [7.505, 2.618, 2.783], [0.649, 1.414, 6.447], [2.907, 4.633, 2.444], [7.287, 2.427, 9.974], [4.874, 1.092, 3.385], [10.013, 7.276, 4.266], [2.392, 2.763, 4.476], [8.633, 2.687, 7.239], [7.517, 10.254, 6.66], [1.962, 9.23, 0.419], [2.147, 0.367, 4.737], [9.086, 5.827, 6.507], [0.003, 5.051, 8.888], [0.881, 1.404, 10.011], [4.111, 2.35, 1.181], [8.384, 7.494, 8.418], [7.594, 4.741, 8.619], [9.76, 8.847, 0.857], [6.869, 0.037, 1.917], [2.6, 2.75, 7.503], [4.551, 9.937, 0.552], [3.433, 1.19, 9.194], [0.629, 6.035, 1.081], [10.084, 2.224, 3.996], [0.026, 4.916, 3.488], [4.984, 3.69, 8.384], [4.076, 1.23, 6.189], [6.514, 1.991, 5.07], [1.209, 6.458, 6.902], [7.875, 7.819, 2.536], [0.661, 3.972, 6.234], [5.725, 4.587, 0.909], [6.341, 7.701, 0.23], [2.202, 3.948, 9.898], [2.05, 1.248, 1.945], [3.547, 9.427, 2.931], [4.746, 6.951, 6.382], [0.416, 7.729, 9.138], [5.149, 7.217, 3.457], [7.438, 7.761, 5.211], [2.059, 5.732, 4.48], [9.367, 3.643, 1.387], [8.067, 5.908, 0.542], [0.391, 9.884, 3.009], [4.087, 8.402, 8.751], [3.616, 4.641, 6.252]], "Ti": [[8.592, 9.591, 2.346], [0.34, 5.498, 5.32], [2.389, 2.27, 0.096], [3.305, 4.343, 4.489], [1.1, 8.634, 4.27]]}}, "run_times": ["melt and quench on the learned potential PET-MAD-S 1.6, 6 runs (102 atoms): 3,788 to 5,838 s each on 4 vCPUs (AMD EPYC, Intel Xeon).", "r²SCAN+rVV10 relaxation in VASP, 6 runs (102 atoms): 234 to 709 s each on 16 vCPUs (AMD EPYC, Intel Xeon).", "r²SCAN response to a field in VASP, 4 runs (102 atoms): 608 to 1,109 s each on 16 vCPUs (AMD EPYC, Intel Xeon).", "r²SCAN+rVV10 force constants in VASP, 4 runs (102 atoms): 480 to 879 s each on 16 vCPUs (AMD EPYC, Intel Xeon).", "r²SCAN+rVV10 elastic constants in VASP, 6 runs (102 atoms): 699 to 1,951 s each on 16 vCPUs (AMD EPYC, Intel Xeon).", "HSE06 levels in VASP, 4 runs (102 atoms): 92 to 131 s each on 16 vCPUs (Intel Xeon).", "r²SCAN optical spectrum in VASP, 4 runs (102 atoms): 358 to 566 s each on 16 vCPUs (AMD EPYC, Intel Xeon)."]}